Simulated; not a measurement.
{"material": "amorphous Si₄₀Al₃₁Hf₂₉ oxynitride with 13% N", "nominal_atomic_percent": {"Al": 11.35, "Hf": 10.61, "N": 8.24, "O": 55.16, "Si": 14.64}, "how_its_cells_were_made": "The learned potential PET-MAD-S 1.6 cooled 6 melts of about 100 atoms (starting temperature 4000 to 4500 K) at 88 to 98 K/ps, with its pressure corrected to DFT's, to 45% of their starting temperature, and then to 300 K in a few ps. VASP, in r²SCAN+rVV10 without spin, then relaxed each glass's atoms and volume at 0 K. Springs kept the hot anions from pairing. So fast a quench leaves more disorder than a real glass has, and the composition may really crystallise or unmix.", "cell": "Number 2 of 6. One cell's values scatter about the glass's.", "atoms_in_the_cell": {"Al": 11, "Hf": 11, "N": 9, "O": 55, "Si": 15}, "structure": {"method": "A learned potential's quench, last relaxed in r²SCAN+rVV10 by our DFT code.", "cubic_cell_side_angstrom": 10.726, "positions_angstrom": {"Al": [[10.27, 8.32, 0.73], [6.62, 1.06, 1.61], [9.3, 5.1, 5.27], [2.62, 1.32, 7.49], [1.1, 3.5, 3.46], [9.46, 7.7, 6.75], [9.04, 2.21, 0.78], [3.99, 7.44, 0.2], [7.23, 7.62, 1.7], [10.69, 0.2, 6.65], [5.38, 2.69, 7.42]], "Hf": [[6.42, 5.59, 4.44], [10.17, 6.05, 9.35], [3.67, 2.06, 10.6], [10.58, 3.0, 8.43], [0.81, 0.34, 10.19], [5.28, 10.02, 6.25], [2.1, 5.22, 0.21], [4.31, 6.28, 7.37], [7.27, 5.04, 8.14], [4.61, 3.36, 2.56], [9.93, 5.49, 2.36]], "N": [[8.56, 7.07, 8.26], [6.73, 4.37, 10.21], [4.25, 9.16, 10.12], [1.35, 4.97, 2.34], [10.16, 3.86, 4.1], [1.85, 9.65, 8.89], [10.65, 6.56, 0.49], [5.06, 2.16, 9.17], [3.37, 3.81, 0.77]], "O": [[2.14, 6.75, 4.23], [7.19, 2.88, 8.12], [1.86, 10.51, 3.48], [2.25, 3.64, 4.75], [3.69, 2.57, 6.72], [10.53, 7.31, 3.16], [8.6, 8.75, 1.37], [5.21, 1.98, 1.12], [5.66, 7.69, 0.86], [6.9, 7.71, 3.4], [2.92, 6.89, 1.52], [1.02, 8.8, 5.14], [1.4, 2.8, 7.13], [5.85, 1.41, 6.07], [1.73, 0.25, 6.24], [7.69, 5.23, 6.08], [10.67, 9.98, 1.47], [5.39, 4.51, 7.49], [7.47, 1.82, 0.01], [8.43, 5.66, 3.77], [3.33, 1.9, 3.04], [0.77, 2.02, 2.58], [9.15, 4.4, 8.9], [5.26, 6.59, 5.66], [3.7, 9.64, 5.11], [3.95, 0.08, 7.78], [6.05, 6.75, 8.54], [10.35, 9.16, 9.86], [5.66, 3.64, 4.65], [10.52, 0.95, 8.22], [2.75, 5.15, 6.89], [7.1, 8.88, 9.84], [6.21, 1.63, 3.26], [10.13, 1.14, 5.34], [10.29, 9.26, 7.22], [6.24, 10.16, 1.22], [6.38, 4.54, 2.27], [3.37, 6.33, 9.74], [9.73, 3.56, 6.56], [6.61, 9.1, 7.39], [2.15, 1.58, 9.22], [10.38, 2.02, 10.45], [8.29, 8.08, 5.58], [8.0, 2.47, 4.94], [3.91, 8.31, 7.51], [0.61, 7.2, 8.19], [2.28, 0.64, 0.92], [8.85, 9.71, 3.69], [0.9, 4.51, 9.43], [10.45, 6.55, 5.67], [8.03, 6.19, 1.13], [6.5, 9.9, 4.73], [8.57, 0.85, 1.89], [8.81, 3.86, 1.33], [4.08, 5.27, 3.24]], "Si": [[9.59, 2.63, 5.17], [2.17, 9.97, 4.96], [2.06, 1.06, 2.52], [3.5, 9.43, 8.62], [0.67, 7.35, 4.51], [5.8, 9.2, 0.04], [0.51, 8.76, 8.51], [9.19, 10.1, 2.19], [7.35, 4.7, 0.98], [2.53, 3.69, 6.3], [6.56, 2.75, 9.67], [2.66, 5.96, 2.9], [7.63, 8.84, 4.38], [7.11, 8.0, 8.46], [6.46, 2.19, 4.74]]}}, "density": {"method": "The volume that VASP's r²SCAN+rVV10 gave after the learned potential's quench.", "known_error": "It was 4% from the measured density (root mean square) in 45 oxide glasses and dense films.", "g_per_cm3": 4.96}, "thermal_conductivity": {"method": "Calculated by the harmonic theory of Allen and Feldman, in r²SCAN+rVV10 without spin, by our plane-wave PAW DFT code. That relaxed the cell's atoms again at its volume, to 0.003 eV/Å, and found its force constants by perturbation theory, at 500 eV and Γ. They were interpolated to 4×4×4 wavevectors, with the long-ranged forces of the Born charges. A mode's diffusivity sums its couplings to the others by the heat flux, and we gave that sum's delta function a Gaussian's standard deviation of 1.4 meV, which is four spacings of the lower half of the modes. The modes have Bose–Einstein statistics, and the structure is frozen at every temperature. Anharmonicity, the long free paths of sound waves, any electrons' heat and a film's interfaces are left out.", "known_error": "It usually reads low, and it failed its check on films. For about 55 bulk oxide glasses at room temperature, it gave a median 0.8 of the measured value, and 0.65 to 1.1 for eight in ten. About a quarter of those were measured as diffusivities, which we multiplied by our own heat capacities. For 19 oxide and nitride films the median was 0.8 too, but that range was 0.5 to 1.6, and it predicted the changes between one laboratory's films no better than assuming none. In–Zn and In–Ga–Zn oxides read 0.45 to 0.75, and no oxide of Hf or Zr could be checked. Other temperatures are nearly unchecked, and the cold values can be much lower still, as Si₃N₄'s was at 100 K.", "at_300_k_w_per_m_k": 0.782, "along_x_y_and_z_at_300_k_w_per_m_k": [0.769, 0.751, 0.827], "by_temperature_w_per_m_k": {"100 K": 0.339, "150 K": 0.498, "200 K": 0.62, "250 K": 0.712, "300 K": 0.782, "400 K": 0.876, "500 K": 0.932, "600 K": 0.968}}, "dielectric_response": {"method": "Perturbation theory in r²SCAN+rVV10 by our DFT code, on a shifted 2×2×2 mesh, with the ions' part from the harmonic modes at Γ. One soft mode can dominate that part in a cell.", "known_error": "These weren't themselves checked against measurements. In 356 oxide cells both constants were a median 2% above those of a method in VASP, whose static constant erred by about 25% against measured oxides. That one was 1.6 to 1.8 times too high for five of nine films with much La or Zr, and only 0.4 to 0.6 of the four highest measured constants, those of Nb₂O₅, SrTa₂O₆, LaLuO₃ and a bismuth borate.", "electronic_dielectric_constant": 3.3, "static_dielectric_constant": 10.2, "mean_born_charges_e": {"Al": 2.86, "Hf": 4.54, "N": -2.38, "O": -2.0, "Si": 3.32}}, "run_times": ["r²SCAN+rVV10 relaxation, perturbation theory with a field and Allen–Feldman sums in our DFT code (101 atoms): 630 s on 16 vCPUs (AMD EPYC)."]}